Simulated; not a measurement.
{"series": "As on In's site in ordered InGaZnO4, at each charge, as a scatterer of heat", "what_changes": "the charge", "about": "These values are gathered from the members' own records, and the series may have further members that aren't given here. A pair of members is compared in the methods that have both. The methods disagree on it if two put it in opposite orders, each by more than any stated margin, and it's otherwise too close to tell if one is within that margin. Signs are counted likewise. A percentage is null where the mean size is within the margin. Agreement between methods doesn't show that they're right.", "quantities": [{"quantity": "the thermal resistivity that 1e20 defects per cm³ add at 300 K, in m K/kW", "methods_and_checks": ["Each value is from VASP's force constants in that method, our T-matrix for one defect, and phono3py's Boltzmann equation, with our own sum over the three lowest branches. HSE06 and PBEsol take part of their force constants from r²SCAN, so the three aren't independent. Scattering by free carriers is left out, and for dopants that give them the measured added resistivity is typically four times r²SCAN's. For other impurities r²SCAN's is typically off by a factor of 1.6, either way. Both missed our pass mark of 1.5. Defects nearly always lower the conductivity, so the tally of signs says little here."], "members": [{"member": "a charge of +2", "r²SCAN": 6.59, "HSE06": 6.9, "PBEsol": 6.86}, {"member": "a charge of 0", "r²SCAN": 7.73, "HSE06": 7.32, "PBEsol": 8.18}], "agreement": {"all methods": {"on_each_member's_sign": {"agree": 2, "disagree": 0}, "on_each_pair's_order": {"agree": 1, "disagree": 0}}, "HSE06 against r²SCAN": {"on_each_member's_sign": {"agree": 2, "disagree": 0}, "on_each_pair's_order": {"agree": 1, "disagree": 0}, "mean_difference": -0.05, "mean_absolute_difference_as_percent_of_the_mean_size": 5.0, "mean_absolute_difference_in_changes_between_members_as_percent_of_their_mean_size": 63.2}, "PBEsol against r²SCAN": {"on_each_member's_sign": {"agree": 2, "disagree": 0}, "on_each_pair's_order": {"agree": 1, "disagree": 0}, "mean_difference": 0.36, "mean_absolute_difference_as_percent_of_the_mean_size": 5.0, "mean_absolute_difference_in_changes_between_members_as_percent_of_their_mean_size": 15.8}}}, {"quantity": "the fall in the conductivity, as a mean over directions, at 300 K with 1e20 defects per cm³, in per cent", "methods_and_checks": ["Each value is from VASP's force constants in that method, our T-matrix for one defect, and phono3py's Boltzmann equation, with our own sum over the three lowest branches. HSE06 and PBEsol take part of their force constants from r²SCAN, so the three aren't independent. Scattering by free carriers is left out, and for dopants that give them the measured added resistivity is typically four times r²SCAN's. For other impurities r²SCAN's is typically off by a factor of 1.6, either way. Both missed our pass mark of 1.5. Defects nearly always lower the conductivity, so the tally of signs says little here."], "members": [{"member": "a charge of +2", "r²SCAN": 14.0, "HSE06": 15.0, "PBEsol": 13.8}, {"member": "a charge of 0", "r²SCAN": 16.0, "HSE06": 15.7, "PBEsol": 16.0}], "agreement": {"margin": 1.0, "all methods": {"on_each_member's_sign": {"agree": 2, "disagree": 0}, "on_each_pair's_order": {"agree": 0, "disagree": 0, "too_close_to_tell": 1}}, "HSE06 against r²SCAN": {"on_each_member's_sign": {"agree": 2, "disagree": 0}, "on_each_pair's_order": {"agree": 0, "disagree": 0, "too_close_to_tell": 1}, "mean_difference": 0.35, "mean_absolute_difference_as_percent_of_the_mean_size": 4.3, "mean_absolute_difference_in_changes_between_members_as_percent_of_their_mean_size": 65.0}, "PBEsol against r²SCAN": {"on_each_member's_sign": {"agree": 2, "disagree": 0}, "on_each_pair's_order": {"agree": 1, "disagree": 0}, "mean_difference": -0.1, "mean_absolute_difference_as_percent_of_the_mean_size": 0.7, "mean_absolute_difference_in_changes_between_members_as_percent_of_their_mean_size": 10.0}}}, {"quantity": "the guest's mean stiffness against being moved alone, as a change in per cent from that of the atom that it replaces", "methods_and_checks": ["Each value is from VASP's force constants in that method, our T-matrix for one defect, and phono3py's Boltzmann equation, with our own sum over the three lowest branches. HSE06 and PBEsol take part of their force constants from r²SCAN, so the three aren't independent. Scattering by free carriers is left out, and for dopants that give them the measured added resistivity is typically four times r²SCAN's. For other impurities r²SCAN's is typically off by a factor of 1.6, either way. Both missed our pass mark of 1.5."], "members": [{"member": "a charge of +2", "r²SCAN": 62.0, "HSE06": 75.0, "PBEsol": 63.0}, {"member": "a charge of 0", "r²SCAN": -18.0, "HSE06": -3.0, "PBEsol": -33.0}], "agreement": {"margin": 2.0, "all methods": {"on_each_member's_sign": {"agree": 2, "disagree": 0}, "on_each_pair's_order": {"agree": 1, "disagree": 0}}, "HSE06 against r²SCAN": {"on_each_member's_sign": {"agree": 2, "disagree": 0}, "on_each_pair's_order": {"agree": 1, "disagree": 0}, "mean_difference": 14.0, "mean_absolute_difference_as_percent_of_the_mean_size": 35.0, "mean_absolute_difference_in_changes_between_members_as_percent_of_their_mean_size": 2.5}, "PBEsol against r²SCAN": {"on_each_member's_sign": {"agree": 2, "disagree": 0}, "on_each_pair's_order": {"agree": 1, "disagree": 0}, "mean_difference": -7.0, "mean_absolute_difference_as_percent_of_the_mean_size": 20.0, "mean_absolute_difference_in_changes_between_members_as_percent_of_their_mean_size": 20.0}}}]}